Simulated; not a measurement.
{"material": "amorphous HfSiO₄ on SiGe", "family": "amorphous insulators on silicon, germanium and other cubic channels", "design": {"channel": "SiGe", "host": "Si", "guest": "Hf", "share": 0.5, "nitrogen": 0}, "what": "one cell of amorphous HfSiO₄", "formula": "Hf18O72Si18", "method": "Quenched from the melt with the learned potential PET-MAD, which also gave the vibrations, and relaxed with its cell in r²SCAN (our DFT code). The gap with vibrations is from one snapshot, so its difference from the gap at rest is noisy. A gap is at Γ. It passes over one filled level for every 20 anions, and up to as many empty ones that are spread over fewer than ten atoms. The optical permittivity is from r²SCAN in VASP.", "check_against_measurements": {"summary": "This method failed its check, against internal photoemission from one group on 12 channels and photoemission from seven groups on silicon. Between channels, a change in the insulator's conduction edge over the channel's valence edge was 0.68 eV off (root mean square), where 0.5 was allowed and predicting no change gives 0.70. A change of insulator was 0.69 eV off for electrons, against 0.64, and 0.87 for holes, against 0.92. Without silica, both were about twice as far off as predicting no change. Against internal photoemission, the conduction edges of insulators other than silica lay 0.5 eV too low on silicon, on average, and 0.5 eV too high on germanium. Barriers for holes were 0.7 eV too high on average, and Al₂O₃'s and HfO₂'s on silicon 0.9 to 2.3 eV too high. Nine of the alloy channels weren't compared, SiGe among them. The channel's gap, which the barrier for electrons subtracts, is unchecked, as are the density, the permittivity and the bonds.", "properties": {}}, "caveats": ["By our own rule, a cell is partly crystallised if its cations' strongest Bragg peak is over half a perfect crystal's. Glassy ones have 0.15 to 0.4 of it, and some lie between.", "The hybrid's gaps of these glasses can miss those of real films by about 2 eV either way. Silica's is 9.9 eV against a measured 8.9 (Afanas'ev and Stesmans, 2000)."], "quench_ps": 13.8, "partly_crystallised": false, "density_g_cm3": 5.346, "optical_permittivity_zz": 2.984, "gap_ev": {"r2scan": 4.595, "hse06": 5.737, "dielectric_dependent_pbe0": 7.352, "dielectric_dependent_pbe0_with_vibrations": 7.455}, "cations": {"Hf": {"anions_around": 5.722, "median_bond_angstrom": 2.074}, "Si": {"anions_around": 4.0, "median_bond_angstrom": 1.624}}, "largest_force_left_ev_angstrom": 0.027, "structure_from_learned_potential": {"lattice_angstrom": [[11.556, 0.0, 0.0], [0.0, 11.556, 0.0], [0.0, 0.0, 11.556]], "sites_fractional": [["O", 0.2681, 0.1449, 0.0399], ["O", 0.9232, 0.7431, 0.0287], ["Hf", 0.9697, 0.0199, 0.8118], ["O", 0.0111, 0.7874, 0.2601], ["O", 0.0038, 0.4538, 0.6683], ["O", 0.3468, 0.5648, 0.9101], ["O", 0.0762, 0.0686, 0.1373], ["O", 0.7297, 0.7014, 0.9199], ["O", 0.4205, 0.2662, 0.5832], ["Si", 0.7708, 0.176, 0.6788], ["O", 0.0254, 0.273, 0.46], ["Si", 0.9436, 0.8254, 0.3756], ["O", 0.4169, 0.5929, 0.688], ["O", 0.9259, 0.685, 0.8058], ["O", 0.4715, 0.0597, 0.4469], ["O", 0.8514, 0.7222, 0.4022], ["O", 0.9274, 0.1612, 0.278], ["O", 0.5234, 0.2839, 0.8795], ["Si", 0.6145, 0.4555, 0.3826], ["O", 0.8283, 0.0579, 0.7127], ["O", 0.3267, 0.1902, 0.7854], ["O", 0.7665, 0.2704, 0.7893], ["Si", 0.5558, 0.569, 0.6924], ["Hf", 0.0216, 0.2941, 0.6394], ["Si", 0.3207, 0.2807, 0.6804], ["Hf", 0.7166, 0.9967, 0.9688], ["O", 0.0229, 0.5139, 0.179], ["O", 0.983, 0.2761, 0.0791], ["Si", 0.1162, 0.9355, 0.553], ["O", 0.7067, 0.5534, 0.4198], ["Si", 0.7532, 0.6526, 0.3291], ["Si", 0.8586, 0.7545, 0.9074], ["Si", 0.1734, 0.0356, 0.0408], ["Hf", 0.7555, 0.4344, 0.1589], ["Hf", 0.6421, 0.3856, 0.8385], ["O", 0.483, 0.482, 0.4282], ["O", 0.6657, 0.8681, 0.0647], ["O", 0.1934, 0.6039, 0.7452], ["O", 0.3064, 0.4069, 0.7413], ["Hf", 0.2854, 0.7571, 0.4474], ["O", 0.1061, 0.0157, 0.9215], ["O", 0.8556, 0.1068, 0.9545], ["Si", 0.5024, 0.907, 0.8234], ["Hf", 0.5583, 0.1997, 0.5036], ["O", 0.5431, 0.6143, 0.0449], ["O", 0.4777, 0.8895, 0.6878], ["O", 0.8521, 0.2506, 0.5873], ["Hf", 0.8895, 0.273, 0.922], ["Hf", 0.8499, 0.2542, 0.399], ["O", 0.5334, 0.1696, 0.27], ["Hf", 0.035, 0.6768, 0.1328], ["O", 0.9936, 0.2017, 0.7876], ["O", 0.0891, 0.5846, 0.9736], ["Hf", 0.5711, 0.8476, 0.2021], ["O", 0.2364, 0.9177, 0.0851], ["O", 0.1463, 0.0527, 0.4771], ["O", 0.6273, 0.9711, 0.8324], ["O", 0.6188, 0.6745, 0.63], ["Si", 0.3153, 0.5436, 0.774], ["Si", 0.5943, 0.675, 0.9297], ["O", 0.4524, 0.265, 0.0949], ["O", 0.2973, 0.3542, 0.3702], ["O", 0.0387, 0.8419, 0.4778], ["O", 0.5805, 0.0991, 0.0384], ["O", 0.6087, 0.451, 0.2428], ["O", 0.0538, 0.9702, 0.6724], ["Si", 0.3565, 0.4842, 0.3676], ["Hf", 0.3099, 0.3005, 0.1907], ["O", 0.6952, 0.2662, 0.1348], ["O", 0.0072, 0.4028, 0.8925], ["O", 0.6407, 0.732, 0.3038], ["O", 0.4486, 0.7816, 0.4465], ["O", 0.4107, 0.7599, 0.1444], ["Si", 0.0247, 0.1878, 0.1855], ["O", 0.7318, 0.1232, 0.4264], ["Hf", 0.3706, 0.5923, 0.0771], ["Hf", 0.5641, 0.8209, 0.5611], ["O", 0.2173, 0.6938, 0.1258], ["Hf", 0.0854, 0.4287, 0.0496], ["O", 0.4132, 0.989, 0.8915], ["Hf", 0.4114, 0.1554, 0.9304], ["O", 0.7988, 0.6, 0.2071], ["O", 0.5862, 0.5653, 0.8359], ["O", 0.2519, 0.4057, 0.066], ["O", 0.8424, 0.3806, 0.2909], ["Si", 0.5751, 0.2017, 0.137], ["O", 0.873, 0.9464, 0.3697], ["O", 0.6554, 0.3312, 0.4362], ["Si", 0.7404, 0.9855, 0.3938], ["O", 0.6898, 0.9153, 0.5038], ["O", 0.6029, 0.4387, 0.6744], ["O", 0.1347, 0.2611, 0.2423], ["O", 0.5118, 0.7778, 0.8833], ["O", 0.2492, 0.8335, 0.3032], ["O", 0.3129, 0.1442, 0.3016], ["O", 0.2324, 0.8595, 0.5714], ["Hf", 0.1847, 0.2087, 0.4242], ["O", 0.1987, 0.263, 0.6017], ["O", 0.3719, 0.4869, 0.2241], ["Hf", 0.0397, 0.5593, 0.8038], ["O", 0.6369, 0.1649, 0.6451], ["O", 0.7697, 0.4055, 0.97], ["O", 0.4357, 0.9603, 0.232], ["Si", 0.2819, 0.8174, 0.1694], ["O", 0.2777, 0.5854, 0.419], ["O", 0.6641, 0.968, 0.2798], ["Si", 0.4357, 0.0719, 0.3123], ["O", 0.8544, 0.8938, 0.8823]]}, "structure_after_r2scan": {"lattice_angstrom": [[11.259, -0.183, 0.417], [-0.183, 11.829, 0.103], [0.417, 0.103, 11.377]], "sites_fractional": [["O", 0.2865, 0.1303, 0.0363], ["O", 0.919, 0.7377, 0.0209], ["Hf", 0.98, 0.0305, 0.8208], ["O", 0.0025, 0.7807, 0.2511], ["O", 0.9941, 0.4589, 0.6577], ["O", 0.3366, 0.5682, 0.9004], ["O", 0.0835, 0.0644, 0.1419], ["O", 0.7135, 0.732, 0.9308], ["O", 0.4218, 0.2839, 0.5893], ["Si", 0.7584, 0.1742, 0.7057], ["O", 0.026, 0.2715, 0.4646], ["Si", 0.9344, 0.8317, 0.3666], ["O", 0.4263, 0.5777, 0.6758], ["O", 0.9123, 0.6809, 0.799], ["O", 0.4686, 0.0809, 0.45], ["O", 0.8305, 0.7356, 0.4065], ["O", 0.9299, 0.1631, 0.28], ["O", 0.5149, 0.3099, 0.8777], ["Si", 0.6213, 0.4471, 0.3808], ["O", 0.8139, 0.0651, 0.7554], ["O", 0.3193, 0.1952, 0.7881], ["O", 0.7583, 0.274, 0.8086], ["Si", 0.5704, 0.5723, 0.6769], ["Hf", 0.0131, 0.3005, 0.6452], ["Si", 0.3099, 0.2871, 0.6855], ["Hf", 0.7183, 0.9886, 0.9611], ["O", 0.9869, 0.4852, 0.1437], ["O", 0.0044, 0.267, 0.0707], ["Si", 0.1069, 0.9386, 0.5444], ["O", 0.7148, 0.5435, 0.4182], ["Si", 0.7513, 0.6513, 0.3306], ["Si", 0.8549, 0.7581, 0.9023], ["Si", 0.1834, 0.0263, 0.0413], ["Hf", 0.7885, 0.4395, 0.1559], ["Hf", 0.6481, 0.4064, 0.8428], ["O", 0.4869, 0.4799, 0.4275], ["O", 0.6545, 0.9012, 0.1007], ["O", 0.1936, 0.606, 0.7276], ["O", 0.2828, 0.4078, 0.747], ["Hf", 0.284, 0.7521, 0.4541], ["O", 0.1177, 0.0128, 0.9214], ["O", 0.8596, 0.1016, 0.9715], ["Si", 0.4982, 0.8976, 0.8133], ["Hf", 0.559, 0.1999, 0.5256], ["O", 0.5306, 0.6067, 0.0347], ["O", 0.4805, 0.8743, 0.6759], ["O", 0.8434, 0.2414, 0.6006], ["Hf", 0.8766, 0.2676, 0.9412], ["Hf", 0.8526, 0.2502, 0.4063], ["O", 0.5725, 0.1431, 0.2438], ["Hf", 0.0049, 0.6595, 0.1312], ["O", 0.9924, 0.2049, 0.7953], ["O", 0.0851, 0.5835, 0.9598], ["Hf", 0.549, 0.8399, 0.2316], ["O", 0.2337, 0.9065, 0.0877], ["O", 0.1511, 0.0519, 0.4654], ["O", 0.6317, 0.9393, 0.8312], ["O", 0.6259, 0.6781, 0.6015], ["Si", 0.3111, 0.543, 0.7651], ["Si", 0.581, 0.6818, 0.9218], ["O", 0.4766, 0.2772, 0.1065], ["O", 0.2938, 0.3612, 0.3774], ["O", 0.0193, 0.856, 0.4723], ["O", 0.5915, 0.1167, 0.0034], ["O", 0.629, 0.4426, 0.2383], ["O", 0.0437, 0.9818, 0.6662], ["Si", 0.3584, 0.4878, 0.3741], ["Hf", 0.3253, 0.3171, 0.1942], ["O", 0.7299, 0.2661, 0.0997], ["O", 0.0053, 0.3989, 0.8786], ["O", 0.6339, 0.7065, 0.2882], ["O", 0.4504, 0.7864, 0.4304], ["O", 0.4005, 0.7552, 0.1504], ["Si", 0.037, 0.1847, 0.1834], ["O", 0.7284, 0.1181, 0.4345], ["Hf", 0.3556, 0.5884, 0.0716], ["Hf", 0.5801, 0.8259, 0.5404], ["O", 0.199, 0.6822, 0.1271], ["Hf", 0.0943, 0.4262, 0.0212], ["O", 0.4156, 0.9945, 0.869], ["Hf", 0.4223, 0.1552, 0.9148], ["O", 0.8273, 0.6068, 0.2127], ["O", 0.5983, 0.5847, 0.82], ["O", 0.2619, 0.417, 0.0673], ["O", 0.8458, 0.3722, 0.2962], ["Si", 0.5985, 0.2044, 0.1151], ["O", 0.865, 0.9489, 0.3472], ["O", 0.6534, 0.3253, 0.4392], ["Si", 0.7435, 0.982, 0.4218], ["O", 0.7254, 0.9239, 0.5517], ["O", 0.6276, 0.4486, 0.6704], ["O", 0.1472, 0.2543, 0.2423], ["O", 0.4863, 0.7737, 0.8854], ["O", 0.2319, 0.8139, 0.3101], ["O", 0.3387, 0.1672, 0.2987], ["O", 0.2159, 0.8575, 0.5688], ["Hf", 0.1893, 0.2098, 0.4248], ["O", 0.193, 0.2605, 0.6057], ["O", 0.376, 0.4947, 0.2278], ["Hf", 0.0304, 0.5607, 0.7915], ["O", 0.6221, 0.1583, 0.6743], ["O", 0.7775, 0.4313, 0.9669], ["O", 0.4279, 0.9635, 0.2501], ["Si", 0.264, 0.8022, 0.1713], ["O", 0.2788, 0.5835, 0.4323], ["O", 0.6295, 0.9217, 0.3653], ["Si", 0.4504, 0.0818, 0.3095], ["O", 0.8676, 0.8944, 0.8837]]}, "run_times": ["r²SCAN and HSE06 on the channel's crystal in our DFT code (8 atoms): 40 s on 16 vCPUs (AMD EPYC).", "melt, quench and vibrations of the glass with PET-MAD, 6 runs (108 atoms): 848 to 2,033 s each on 4 vCPUs (AMD EPYC, Intel Xeon).", "r²SCAN relaxation of the glass in our DFT code, 6 runs (108 atoms): 125 to 521 s each on 16 vCPUs (AMD EPYC, Intel Xeon).", "levels of the glass in our DFT code, once with HSE06 and twice with dielectric-dependent PBE0, 6 runs (108 atoms): 339 to 556 s each on 16 vCPUs (AMD EPYC).", "melt and quench of the insulator on the channel with PET-MAD, 10 runs (230 atoms): 612 to 1,210 s each on 16 vCPUs (AMD EPYC, Intel Xeon).", "r²SCAN relaxation of the stack in our DFT code, 10 runs (230 atoms): 181 to 719 s each on 16 vCPUs (AMD EPYC, Intel Xeon)."]}